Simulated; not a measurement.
{"formula": "AgPtSbO6", "space_group": "P-31c", "property": "relaxed structure and formation energy", "method": {"name": "r²SCAN", "program": "dft", "known_error": "On oxides and halides in our tests, it missed measured formation enthalpies by 0.07 eV per atom and volumes by 1% on average. Its competing phases and elements may have used any of our builds. Put on one zero, their energies agreed within 0.13 meV per atom in nine of ten, but about one magnetic run in fifty ended in another state."}, "notes": ["A learned potential took the relaxation's first steps, and DFT finished it. No distortion of lower symmetry was looked for, except any that an order of spins or orbitals brings, so the crystal may be unstable against one.", "The values with spin–orbit coupling rest on a further run, with no atom moved and the spins started along c. All the others leave it out.", "The hull is built from a list of measured and predicted phases of these elements, in the same method. Most of those were relaxed by a learned potential and then loosely by DFT, which in a few left the potential's cell as it was.", "In our tests the cohesive energies of 22 transition metals missed by 0.4 eV per atom on average, and a compound carries its elements' errors in proportion.", "The formation energy is relative to fcc Ag, fcc Pt, rhombohedral Sb and O₂ molecules.", "Our list of phases has no other structure of this formula, so none was compared.", "Without a U, r²SCAN can turn an insulating oxide or halide with moments into a metal.", "r²SCAN can give a metal moments that are too large, or that the real one lacks, and can choose the wrong order."], "caution": "Some of these results are doubtful; see the notes after them.", "values": {"formation_energy_eV_per_atom": -0.758, "energy_above_hull_meV_per_atom": 93, "cohesive_energy_eV_per_atom": 3.88, "band_gap_eV": 0.0, "states_at_fermi_level_per_eV_per_atom": 0.3, "unenhanced_sommerfeld_coefficient_mJ_per_K2_per_mol_of_atoms": 0.7, "density_g_per_cm3": 7.94, "volume_Å3_per_atom": 12.11, "magnetic_order": "antiferromagnetic", "kind_of_order_is_decided_in_this_method": true, "net_moment_μB_per_formula_unit": 0.0, "formation_energy_with_spin_orbit_eV_per_atom": -0.767, "band_gap_with_spin_orbit_eV": 0.0, "states_at_fermi_level_with_spin_orbit_per_eV_per_atom": 0.34, "dimensions_of_bonding": 3, "is_polar": false, "nearest_neighbours_Å": {"Pt–O": 1.98, "Sb–O": 2.0, "Ag–O": 2.26}, "neighbours": {"Ag": "6 O at 2.26 Å [AgO₆ octahedron, angles 86 to 94°]", "Pt": "6 O at 1.98 Å [PtO₆ octahedron, angles 82 to 93°]", "Sb": "6 O at 2.00 Å [SbO₆ octahedron, angles 81 to 94°]", "O": "1 Pt at 1.98 Å, 1 Sb at 2.00 Å (Pt–O–Sb 99°) and 1 Ag at 2.26 Å"}, "shortest_distances_of_other_pairs_Å": {"Pt–Sb": 3.02, "Ag–Pt": 3.8, "Ag–Sb": 3.8}, "lowest_mixture_of_other_formulas": [{"formula": "AgSbO3", "space_group": "Fd-3m", "share_of_atoms": 0.556, "formation_energy_eV_per_atom": -1.151, "structure_is_from": "the Materials Project"}, {"formula": "PtO2", "space_group": "Pnnm", "share_of_atoms": 0.333, "formation_energy_eV_per_atom": -0.625, "structure_is_from": "the Materials Project"}, {"formula": "O2", "space_group": "C2/m", "share_of_atoms": 0.111, "formation_energy_eV_per_atom": -0.028, "structure_is_from": "the Materials Project"}], "energy_above_that_mixture_meV_per_atom": 93}, "structure": {"cell": {"a": 5.234, "c": 9.184}, "sites": [["Ag", "2b", 0, 0, 0], ["Pt", "2c", "1/3", "2/3", 0.25], ["Sb", "2d", "2/3", "1/3", 0.25], ["O", "12i", 0.003, 0.365, 0.1325]], "relaxed_in": "r²SCAN", "before_relaxation": {"source": "a calculated one from the Alexandria database", "space_group": "P-31c", "cell": {"a": 5.314, "c": 9.486}, "sites": [["Ag", "2b", 0, 0, 0], ["Pt", "2c", "1/3", "2/3", 0.25], ["Sb", "2d", "2/3", "1/3", 0.25], ["O", "12i", 0.0049, 0.3705, 0.1337]]}}, "notes_on_the_results": {"notes": ["The states at the Fermi level are averaged over about 0.1 eV. Its bands overlap so little that this average may be what gives it most of them, so they and the Sommerfeld coefficient are only rough.", "Through its 6 O, Ag shares corners with 6 Pt and 6 Sb. Through its 6 O, Pt shares edges with 3 Sb, and corners with 6 Ag. Through its 6 O, Sb shares edges with 3 Pt, and corners with 6 Ag.", "Any gap is under 0.05 eV, as the valence and conduction bands touch or nearly do.", "With spin–orbit coupling it has no gap, as the valence and conduction bands touch. Without it there is none, as they overlap by at least 0.02 eV."]}, "run_times": {"relaxation_and_ground_state": ["The learned potential PET-MAD, first guess at the structure, which DFT may not use (18 atoms): 15 s on 4 vCPUs (AMD EPYC).", "r²SCAN single point, 6 runs (18 atoms): from 11 s (150 k-points, light settings) to 42 s (150 k-points, spin-polarised, light settings) on 4 vCPUs, summing to 2.1 min.", "r²SCAN single point, 12 runs: from 9 s (18 atoms, 144 k-points, spin-polarised, light settings) to 42 s (72 atoms, 48 k-points, spin-polarised, light settings) on 16 vCPUs (AMD EPYC), summing to 4.3 min.", "r²SCAN relaxation, 6 runs (18 atoms): from 13 s (196 k-points, 6 steps) to 2.0 min (180 k-points, spin-polarised, 14 steps) on 16 vCPUs (AMD EPYC), summing to 4.1 min.", "r²SCAN single point with band energies, 3 runs (18 atoms, 600 k-points, spin-polarised): from 35 s to 45 s (both of those: bands at 105 k-points) on 16 vCPUs (AMD EPYC), summing to 2.0 min.", "r²SCAN single point with density of states (18 atoms, 144 k-points, 1,152-point k-mesh for the density of states, spin-polarised): 44 s on 16 vCPUs (AMD EPYC).", "r²SCAN+SOC single point with density of states (18 atoms, 144 k-points, 1,152-point k-mesh for the density of states): 3.5 min on 16 vCPUs (AMD EPYC).", "r²SCAN+SOC single point with band energies (18 atoms, 144 k-points, bands at 20 k-points): 30 s on 16 vCPUs (AMD EPYC).", "Together these used 4.2 vCPU-hours."]}}